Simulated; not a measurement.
{"formula": "LiSr2ScB4O10", "space_group": "P2_1/c", "property": "effective masses", "method": {"name": "r²SCAN without spin–orbit coupling or phonons, as the bare bands' conductivity masses, averaged over each edge's carriers at 300 K", "program": "The DFT code and BoltzTraP2 26.3.1"}, "notes": ["A carrier's mass is the harmonic mean over directions.", "The distance to the next band is the least at one k-point, among the states within 0.1 eV of the edge.", "Values are capped at 50 mₑ. A heavier mass is only rough, and the interpolation's noise can make it far too light.", "Coordinates of k are in the reciprocal axes of the conventional cell.", "The remaining notes are on the crystal's structure and ground state.", "The gap in r²SCAN is typically 20 to 30% too narrow, by our tests."], "caution": "Some of these results are doubtful; see the notes after them.", "structure": {"cell": {"a": 12.531, "b": 5.229, "c": 13.812, "beta": 117.76}, "sites": [["Li", "4e", 0.0219, 0.1014, 0.401], ["Sr", "4e", 0.1679, 0.6176, 0.3502], ["Sr", "4e", 0.4702, 0.5619, 0.6229], ["Sc", "4e", 0.2526, 0.0692, 0.618], ["B", "4e", 0.1048, 0.1396, 0.2069], ["B", "4e", 0.128, 0.5812, 0.5515], ["B", "4e", 0.3572, 0.5589, 0.7731], ["B", "4e", 0.3579, 0.1107, 0.45], ["O", "4e", 0.0747, 0.0936, 0.2867], ["O", "4e", 0.1023, 0.5743, 0.6409], ["O", "4e", 0.1219, 0.6842, 0.0059], ["O", "4e", 0.1354, 0.1259, 0.6846], ["O", "4e", 0.1597, 0.1295, 0.0132], ["O", "4e", 0.3444, 0.5725, 0.8684], ["O", "4e", 0.3608, 0.0037, 0.5413], ["O", "4e", 0.3595, 0.7135, 0.2264], ["O", "4e", 0.3699, 0.1381, 0.9369], ["O", "4e", 0.3736, 0.1634, 0.2309]], "relaxed_in": "r²SCAN", "starting_structure": "a measured one from the Crystallography Open Database"}, "values": {"electron_mass_mₑ": 8.4, "electron_masses_by_direction_mₑ": {"along b": 3.4, "at 13° from the normal to the ab plane": 24, "at 13° from a": 44}, "electron_density_of_states_mass_mₑ": 8.0, "effective_density_of_conduction_states_at_300_K_per_cm3": 5.7e+20, "conduction_bottom_at": "Γ", "distance_to_the_next_conduction_band_eV": 0.0, "hole_mass_mₑ": 11, "hole_masses_by_direction_mₑ": {"along b": 4.0, "along c": "over 50", "normal to the bc plane": "over 50"}, "hole_density_of_states_mass_mₑ": 12, "effective_density_of_valence_states_at_300_K_per_cm3": 1e+21, "valence_top_at": "near k = (0.41, 0.05, 0.02)", "distance_to_the_next_valence_band_eV": 0.0}, "ground_state": {"method": "r²SCAN", "program": "dft", "energy_above_hull_meV_per_atom": 0, "magnetic_order": "none"}, "notes_on_the_results": {"notes": ["The valence band comes within 0.02 eV of its top at Γ too.", "Holes, whose edge lies at a point near k = (0.41, 0.05, 0.02): 4.02 mₑ along b, 59 along c and over 1900 normal to the bc plane, with a harmonic mean of 11.3. Their band comes within 0.02 eV of that edge at Γ, where the gap counts as direct. Their density-of-states mass, with all bands and valleys, is 11.9 mₑ. At the edge's own wavevector, the next band lies 0.02 eV lower. Among the states within 0.1 eV of the edge, that vertical distance falls to zero."], "on_the_method": {"known_error": "We have no test on bands as narrow as its electrons' and holes', whose masses depend strongly on the functional, and whose real carriers often hop as small polarons."}}, "run_times": {"this_property": ["r²SCAN single point with band energies, 6 runs (72 atoms, 15 k-points): from 14 s (bands at 1 k-point) to 6.7 min (bands at 162 k-points) on 16 vCPUs, summing to 17 min.", "BoltzTraP2, band interpolation and Boltzmann transport (72 atoms, 22 bands, 188 irreducible k-points): 7 s on 4 vCPUs (AMD EPYC).", "Together these used 4.6 vCPU-hours."]}}